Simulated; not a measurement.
{"formula": "Pu2Br2Cl3", "space_group": "C2/m", "property": "magnetic ground state among collinear orders", "method": {"name": "r²SCAN+U (U = 1 eV on Pu)", "program": "dft", "known_error": "Our tests don't give its error for the magnetic order of a compound of Np or Pu, and it can choose the wrong order, or give one to a crystal that really has none."}, "notes": ["The moments are spins alone, and a site's is that within a sphere whose radius is about 0.4 of its atom's shortest bond.", "The values with spin–orbit coupling rest on a further run, with no atom moved and the spins started along c. All the others leave it out. A small change in an actinide's spin doesn't show that the coupling matters little.", "The polarisation is averaged over about 0.1 eV.", "In our tests, r²SCAN+U put plutonium's dihalides, Pu₂Cl₅ and Pu₂Br₅ 40 to 110 meV per atom below mixtures of the metal and the trihalide. That is doubtful, since a study of the phase diagram of Pu and PuCl₃ found no lower chloride (Los Alamos report LADC-5728).", "The moments on plutonium are the spins alone, without the orbital moment, which opposes the spin and is usually as large or larger. The real moments on plutonium, and their order, may be quite different, and in many such metals they vanish. With five 5f electrons plutonium's real moment is about 1 μB at most, and with six it is zero, so a larger spin here doesn't mean a larger real moment."], "caution": "Some of these results are doubtful; see the notes after them.", "structure": {"cell": {"a": 11.996, "b": 4.186, "c": 8.081, "beta": 110.75}, "sites": [["Pu", "4i", 0.3307, 0, 0.7814], ["Br", "4i", 0.3439, 0, 0.1852], ["Cl", "2a", 0, 0, 0], ["Cl", "4i", 0.132, 0, 0.4377]], "relaxed_in": "r²SCAN+U (U = 1 eV on Pu)", "starting_structure": "a calculated one from the Alexandria database"}, "values": {"magnetic_order": "ferromagnetic", "kind_of_order_is_decided_in_this_method": false, "net_moment_μB_per_formula_unit": 11.0, "magnetisation_T": 0.68, "site_moments_μB": {"Pu": 5.17, "Br": -0.03}, "spin_polarisation_at_fermi_level_percent": 100, "whole_band_gap_of_the_insulating_spin_eV": 4.4, "with_spin_orbit": {"sizes_of_spin_moments_μB": {"Pu": 5.01}, "net_spin_moment_μB_per_formula_unit": 10.73}, "without_it_on_the_same_k_points": {"sizes_of_spin_moments_μB": {"Pu": 5.17}, "net_spin_moment_μB_per_formula_unit": 11.0}, "list_of_orders": [{"order": "spins opposed in half of the Pu–Pu pairs at 4.19 Å, all at 4.37 Å, 3/4 at 4.76 Å, half at 6.05 Å and 3/4 at 6.39 Å", "energy_meV_per_magnetic_atom": -9.2}, {"order": "parallel spins", "energy_meV_per_magnetic_atom": 0}, {"order": "spins opposed in none of the Pu–Pu pairs at 4.19 Å, all at 4.37 Å, none at 4.76 Å, all at 6.05 Å and all at 6.39 Å", "energy_meV_per_magnetic_atom": 1.1}, {"order": "spins opposed in none of the Pu–Pu pairs at 4.19 Å, none at 4.37 Å, all at 4.76 Å, none at 6.05 Å and none at 6.39 Å", "energy_meV_per_magnetic_atom": 1.6}]}, "ground_state": {"method": "r²SCAN+U", "program": "dft", "energy_above_hull_meV_per_atom": 14}, "notes_on_the_results": {"notes": ["By their coarse meshes of k-points, the list's energies can be several meV off.", "The magnetic order is undecided, since the lowest states are too close to rank with confidence. One of them has opposed spins and no net moment, and the values are for another. The pairs that Cl bridges at over 140° are Pu–Cl–Pu at 6.03 Å (180°).", "This is the lowest state found from 13 collinear starts. The list's distances and energies, per Pu, are from rougher runs with fewer k-points, on the structure to which parallel spins first relaxed. With the two compared states relaxed and with the full k-points, the best other state (spins opposed in none of the pairs at 4.19 Å, all at 4.37 Å, all at 4.76 Å, all at 6.05 Å and none at 6.39 Å) lies 1.4 meV per Pu higher. The list leaves out further states, from +1.9 up.", "Parallel spins gain 15.4 meV per Pu by a distortion that changes the crystal's symmetry, to which an opposed order led, and the comparison allows for that. Much of that gain may come from another filling of the f orbitals, and not from the atoms' moves.", "A distortion to a lower symmetry shifts atoms by up to 0.02 Å, which is averaged out in the structure that is given.", "The electrons with a U may settle in several states, and this is the lowest that a search found in this cell. The orbitals with a U have less symmetry than the starting structure, and the atoms were free to follow.", "It is a half-metal, with its gap in the minority spin.", "The crystal comes out as a metal with its U, which suits insulators: a U favours moments, and an order of charges or orbitals that would open a gap can be missed.", "Spin–orbit coupling takes the ground state's density of states at the Fermi level from 0.88 to 0.70 per eV per atom. So large a change may come from a sharp peak, and is then unreliable."]}}